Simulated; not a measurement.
{"formula": "C4H10ClNO", "space_group": "P-1", "property": "Bader charges", "method": {"name": "r²SCAN+rVV10, with Bader's analysis of the density", "program": "our DFT code", "known_error": "In our tests on over 100 crystals, our DFT code's and VASP's mean charges of an element differed by 0.01 e in the median, and by about 0.3 e at most, in perchlorates, where our DFT code's match a calculation with all the electrons."}, "notes": ["Sites are numbered by element in the order of the structure's list, and are given only where an element's atoms differ by 0.05 e or more.", "A Bader charge is not an oxidation state: in a salt it's usually smaller, and in an alloy it also counts how the atoms share the space.", "Our own script averages the atoms' charges, and gives any maximum of the density on a bond between two like atoms of a non-metal or metalloid to those atoms.", "The remaining notes are on the crystal's structure and ground state.", "In a crystal of molecules, the gap in r²SCAN+rVV10 was typically 35 to 45% narrower than by G₀W₀ in our tests."], "structure": {"cell": {"a": 4.956, "b": 7.762, "c": 8.14, "alpha": 99.5, "beta": 104.37, "gamma": 93.8}, "sites": [["C", "2i", 0.0616, 0.3045, 0.3681], ["C", "2i", 0.0724, 0.1569, 0.2169], ["C", "2i", 0.0858, 0.4373, 0.2517], ["C", "2i", 0.2334, 0.8346, 0.4992], ["H", "2i", 0.0825, 0.4785, 0.7681], ["H", "2i", 0.0535, 0.826, 0.387], ["H", "2i", 0.1051, 0.9455, 0.8257], ["H", "2i", 0.149, 0.7246, 0.9872], ["H", "2i", 0.232, 0.3181, 0.4858], ["H", "2i", 0.202, 0.2898, 0.0307], ["H", "2i", 0.2903, 0.5124, 0.2801], ["H", "2i", 0.2707, 0.1008, 0.2287], ["H", "2i", 0.2591, 0.9635, 0.5834], ["H", "2i", 0.4199, 0.8174, 0.4534], ["O", "2i", 0.1983, 0.6971, 0.5911], ["N", "2i", 0.05, 0.2895, 0.0992], ["Cl", "2i", 0.453, 0.2407, 0.8637]], "relaxed_in": "r²SCAN+rVV10", "starting_structure": "a measured one from the Crystallography Open Database"}, "values": {"mean_charges_e": {"C": 0.36, "H": 0.15, "O": -1.13, "N": -1.11, "Cl": -0.76}, "charges_of_unlike_sites_e": {"C1": 0.57, "C2": 0.21, "C3": 0.24, "C4": 0.43, "H1": 0.1, "H2": 0.04, "H3": 0.1, "H4": 0.49, "H5": 0.05, "H6": 0.49, "H7": 0.1, "H8": 0.09, "H9": 0.03, "H10": 0.05}, "mean_basin_volumes_Å3": {"C": 8.2, "H": 5.3, "O": 14.5, "N": 12.4, "Cl": 35.5}}, "ground_state": {"method": "r²SCAN+rVV10", "program": "our DFT code", "energy_above_hull_meV_per_atom": 217, "magnetic_order": "none"}, "notes_on_the_results": {"notes": ["The remaining notes are on the crystal's structure and ground state.", "Its volume ends 5% smaller than in the measured structure from which it began. The calculation leaves out thermal and zero-point expansion.", "Another structure of this formula, a measured one (COD 2102701) in space group P2_1/c, made of separate Cl and C₄H₁₀ON groups whose atoms are bonded differently, lies 58 meV per atom below the crystal."]}, "run_times": {"this_property": ["Our DFT code, r²SCAN+rVV10 single point with Bader charges (34 atoms, 144 k-points): 19 s on 16 vCPUs (AMD EPYC)."]}}